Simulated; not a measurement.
{"material": "amorphous Si₇₂Ca₁₆P₆Ti₆ oxide", "family": "silicate glasses and oxynitrides", "design": {"base": "Si", "second": "Ti", "second_percent": 6, "third": "P", "third_percent": 6, "fourth": "Ca", "fourth_percent": 16, "nitrogen": 0}, "nominal_atomic_percent": {"Ca": 5.57, "O": 65.16, "P": 2.09, "Si": 25.09, "Ti": 2.09}, "method": "One cell of this glass, which learned potentials quenched from the melt and DFT then relaxed. One cell's values scatter about the glass's. Springs kept the hot anions from pairing. So fast a quench leaves more disorder than a real glass has, and the composition may really crystallise or unmix. VASP then calculated the cells in r²SCAN+rVV10 at one k-point, without spin. A cell counts as relaxed if no force is over 0.15 eV/Å. A learned potential proposes how the ions follow a strain or a field, and directions in which it slides are pinned. That can leave one cell's modulus a fifth too high. The moduli are Voigt's averages, an upper bound. Neighbours are counted within 1.32 times the cation's usual distance to its three nearest anions, and their means are over the cations. The mean bond length averages each kind of bond's median. The formation energy is from the elements' crystals and molecules, whose runs had their own cutoff and k-meshes, with no correction. The electrons' responses are plain r²SCAN's. The spectrum is of independent electrons on a finer mesh, with the empty bands raised by HSE06's shift. Tauc's line is fitted where α is 30,000 to 200,000 per cm, and no gap is given where it ends well below the cells' lowest transitions. The index is at 633 nm, from ε∞ in a finite field, with that spectrum's dispersion.", "check_against_measurements": {"summary": "Against measurements on dense films and bulk glasses of oxides and oxynitrides, this method's mean error, and its root-mean-square error in a change, were: density 1% low and 5% (45 cases); Young's modulus 18% low and 21% (29 cases); index 1% high and 3% (34 cases); dielectric constant κ 3% low and 37% (76 cases); Tauc gap 13% low and 23% (31 cases, and 1 with no value). Over amorphous materials of all sorts, they were 1% high and 2% for 50 bond lengths, and 1% high and 13% for 53 coordination numbers. No formation energy or thermal conductivity was compared.", "properties": {"density": {"bar": "met", "least_change_taken_as_resolved": "12%"}, "Young's modulus": {"bar": "missed, with an error in a change of 21% (23% among films), against a bar of 11% and 64% for predicting no change", "least_change_taken_as_resolved": "26%"}, "refractive index": {"bar": "missed, with an error in a change of 4.1% among films, against a bar of 3.5% and 19% for predicting no change", "least_change_taken_as_resolved": "7%"}, "dielectric constant κ": {"bar": "missed, with an error in a change of 37% (45% among films), against a bar of 15% and 90% for predicting no change", "least_change_taken_as_resolved": "57%"}, "Tauc gap": {"bar": "missed, with an error in a change of 23%, against a bar of 9% and 39% for predicting no change", "least_change_taken_as_resolved": "26%"}, "mean bond length": {"bar": "missed, with an error in a change of 2.7% among films, against a bar of 2% and 22% for predicting no change", "least_change_taken_as_resolved": "4%"}, "mean coordination number": {"bar": "missed, with an error in a change of 13% (15% among films), against a bar of 10% and 69% for predicting no change", "least_change_taken_as_resolved": "17%"}}}, "atoms_in_the_cell": {"Ca": 5, "O": 64, "P": 2, "Si": 25, "Ti": 2}, "density_g_per_cm3": 2.45, "youngs_modulus_gpa": 68.246, "mean_coordination": 4.324, "mean_bond_length_angstrom": 1.772, "formation_energy_ev_per_atom": -2.98, "static_dielectric_constant": 5.187, "refractive_index": 1.548, "bulk_modulus_gpa": 34.441, "shear_modulus_gpa": 29.172, "electronic_dielectric_constant": 2.361, "hse06_gap_between_levels_at_gamma_ev": 4.3, "failures": [], "structure_from_the_learned_potential": {"cubic_cell_side_angstrom": 11.214, "positions_angstrom": {"Ca": [[2.636, 6.952, 10.798], [6.226, 2.908, 6.969], [5.577, 6.941, 9.692], [3.548, 0.828, 6.007], [6.227, 6.504, 4.377]], "O": [[9.295, 2.408, 2.386], [7.029, 1.849, 1.067], [7.692, 6.148, 2.467], [9.895, 7.116, 1.698], [9.564, 2.12, 9.314], [10.489, 1.99, 5.5], [9.416, 9.019, 11.158], [9.884, 4.771, 9.634], [10.42, 0.475, 7.49], [2.707, 3.221, 9.393], [3.172, 9.017, 2.101], [1.825, 8.689, 4.278], [5.519, 1.482, 5.438], [1.686, 2.44, 6.821], [1.557, 2.101, 4.166], [9.551, 5.503, 6.16], [2.884, 4.826, 7.274], [5.529, 9.903, 1.909], [5.063, 7.315, 2.747], [9.694, 4.644, 3.705], [4.346, 9.525, 4.501], [1.514, 1.014, 1.462], [7.101, 10.204, 11.099], [0.173, 6.575, 4.447], [10.228, 0.481, 0.901], [6.631, 10.317, 5.112], [6.509, 4.364, 1.218], [8.302, 3.802, 7.772], [8.953, 10.795, 9.335], [6.908, 4.762, 5.825], [7.634, 8.509, 1.897], [3.33, 7.116, 8.659], [0.33, 2.62, 11.047], [9.393, 10.731, 5.217], [4.724, 10.28, 6.815], [8.183, 11.007, 2.113], [4.579, 8.004, 0.155], [0.294, 0.37, 9.956], [0.227, 4.041, 1.914], [9.9, 7.127, 8.858], [7.607, 6.312, 7.831], [0.894, 6.043, 8.426], [7.474, 3.402, 10.151], [4.152, 2.482, 7.407], [0.523, 4.246, 5.357], [8.633, 8.56, 6.919], [0.096, 0.07, 3.424], [0.268, 9.236, 1.373], [4.964, 2.793, 10.899], [9.641, 9.029, 3.276], [7.981, 1.247, 6.27], [7.355, 1.439, 3.737], [8.977, 4.594, 1.08], [2.053, 7.085, 6.298], [2.687, 11.145, 3.66], [5.795, 8.09, 5.952], [11.054, 8.611, 5.912], [0.222, 7.364, 10.702], [7.463, 6.262, 11.089], [8.41, 7.431, 4.381], [7.624, 8.465, 9.263], [0.856, 5.174, 10.742], [4.197, 5.253, 10.425], [2.624, 3.711, 0.709]], "P": [[5.359, 9.49, 5.708], [7.643, 5.453, 1.101]], "Si": [[0.35, 1.076, 0.249], [1.023, 3.914, 0.482], [8.105, 5.133, 6.799], [9.586, 0.8, 6.144], [6.469, 3.076, 0.175], [1.466, 0.848, 3.094], [8.879, 3.574, 9.298], [10.58, 8.114, 0.606], [10.568, 5.269, 4.915], [0.743, 2.675, 5.486], [10.147, 0.631, 9.071], [9.876, 3.923, 2.282], [2.842, 3.292, 7.768], [8.542, 7.603, 8.203], [6.868, 0.744, 5.105], [8.289, 9.623, 10.193], [1.012, 7.717, 5.263], [10.997, 6.055, 9.619], [7.06, 9.926, 1.479], [4.684, 8.438, 1.699], [3.657, 3.784, 10.631], [2.333, 6.318, 7.713], [2.997, 9.528, 3.598], [8.703, 7.636, 2.758], [8.005, 1.435, 2.281]], "Ti": [[10.341, 10.376, 2.234], [9.378, 8.891, 5.309]]}}, "structure_relaxed_by_dft": {"cubic_cell_side_angstrom": 11.221, "positions_angstrom": {"Ca": [[2.632, 6.954, 10.813], [6.249, 2.878, 6.964], [5.578, 6.964, 9.728], [3.61, 0.72, 6.11], [6.238, 6.454, 4.339]], "O": [[9.309, 2.412, 2.382], [7.036, 1.843, 1.065], [7.687, 6.15, 2.45], [9.902, 7.114, 1.696], [9.579, 2.115, 9.295], [10.505, 1.988, 5.526], [9.411, 9.018, 11.176], [9.888, 4.766, 9.648], [10.406, 0.427, 7.49], [2.717, 3.227, 9.379], [3.175, 9.097, 2.132], [1.84, 8.691, 4.296], [5.526, 1.437, 5.446], [1.704, 2.449, 6.804], [1.506, 2.154, 4.119], [9.55, 5.52, 6.169], [2.905, 4.831, 7.261], [5.535, 9.933, 1.943], [5.032, 7.373, 2.795], [9.697, 4.658, 3.704], [4.303, 9.65, 4.611], [1.503, 1.006, 1.452], [7.095, 10.197, 11.121], [0.16, 6.597, 4.452], [10.218, 0.486, 0.885], [6.674, 10.3, 5.053], [6.521, 4.362, 1.205], [8.306, 3.804, 7.772], [8.944, 10.806, 9.361], [6.916, 4.743, 5.817], [7.628, 8.509, 1.907], [3.309, 7.114, 8.682], [0.319, 2.621, 11.046], [9.399, 10.744, 5.182], [4.92, 10.25, 6.894], [8.192, 11.013, 2.12], [4.563, 8.027, 0.185], [0.294, 0.362, 9.954], [0.231, 4.042, 1.913], [9.902, 7.12, 8.849], [7.602, 6.314, 7.83], [0.884, 5.999, 8.421], [7.493, 3.396, 10.158], [4.172, 2.47, 7.41], [0.509, 4.266, 5.376], [8.628, 8.565, 6.912], [0.069, 0.087, 3.412], [0.257, 9.25, 1.371], [4.971, 2.795, 10.892], [9.637, 9.032, 3.272], [7.99, 1.234, 6.268], [7.368, 1.455, 3.736], [8.983, 4.601, 1.081], [2.016, 7.097, 6.329], [2.644, 11.184, 3.7], [5.819, 8.068, 5.856], [11.053, 8.65, 5.91], [0.213, 7.374, 10.693], [7.466, 6.261, 11.089], [8.432, 7.408, 4.383], [7.631, 8.466, 9.27], [0.855, 5.183, 10.76], [4.203, 5.258, 10.434], [2.624, 3.693, 0.694]], "P": [[5.43, 9.489, 5.709], [7.65, 5.45, 1.089]], "Si": [[0.344, 1.073, 0.236], [1.024, 3.911, 0.48], [8.103, 5.133, 6.799], [9.595, 0.789, 6.138], [6.478, 3.068, 0.165], [1.442, 0.873, 3.091], [8.891, 3.569, 9.294], [10.586, 8.116, 0.603], [10.563, 5.286, 4.922], [0.746, 2.694, 5.481], [10.149, 0.618, 9.071], [9.884, 3.93, 2.284], [2.86, 3.293, 7.75], [8.542, 7.605, 8.198], [6.888, 0.727, 5.091], [8.283, 9.626, 10.208], [1.0, 7.735, 5.276], [10.998, 6.049, 9.621], [7.063, 9.933, 1.497], [4.667, 8.481, 1.725], [3.66, 3.782, 10.627], [2.324, 6.308, 7.723], [2.995, 9.574, 3.642], [8.709, 7.635, 2.759], [8.017, 1.439, 2.28]], "Ti": [[10.325, 10.393, 2.225], [9.373, 8.9, 5.3]]}}, "run_times": ["melt and quench on the learned potential PET-MAD-S 1.6 (with VASP's single points, to correct its pressure), 6 runs (98 to 101 atoms): 3,796 to 10,063 s each on 4 vCPUs (AMD EPYC, Intel Xeon).", "r²SCAN+rVV10 relaxation in VASP, 6 runs (98 to 101 atoms): 311 to 2,233 s each on 16 vCPUs (AMD EPYC, Intel Xeon).", "r²SCAN response to a field in VASP, 4 runs (98 to 100 atoms): 939 to 2,693 s each on 16 vCPUs (AMD EPYC, Intel Xeon).", "r²SCAN response to a field in VASP (again, by damped steps, as the Born charges had missed their sum rule), 3 runs (98 to 100 atoms): 1,692 to 2,466 s each on 16 vCPUs (AMD EPYC, Intel Xeon).", "r²SCAN+rVV10 force constants in VASP, 4 runs (98 to 100 atoms): 541 to 4,553 s each on 16 vCPUs (AMD EPYC, Intel Xeon).", "r²SCAN+rVV10 elastic constants in VASP, 6 runs (98 to 101 atoms): 976 to 1,575 s each on 16 vCPUs (AMD EPYC, Intel Xeon).", "HSE06 levels in VASP, 4 runs (98 to 100 atoms): 145 to 193 s each on 16 vCPUs (AMD EPYC, Intel Xeon).", "r²SCAN optical spectrum in VASP, 4 runs (98 to 100 atoms): 462 to 857 s each on 16 vCPUs (AMD EPYC, Intel Xeon)."]}